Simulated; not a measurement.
{"formula": "BaNi3FeO8", "space_group": "C2/m", "property": "magnetic ground state among collinear orders", "method": {"name": "r²SCAN+U (U = 2.4 eV on Ni and 2.5 eV on Fe)", "program": "dft", "known_error": "On oxides and halides with a U in our tests, it told rightly whether a magnet has a net moment or is an antiferromagnet in 158 of 184, missed measured ordered moments by 0.3 μB on average, and gave an order to 10 of 11 that really have none. Its competing phases and elements may have used one too. Put on one zero, their energies agreed within 0.13 meV per atom in nine of ten, but about one magnetic run in fifty ended in another state."}, "notes": ["The moments are spins alone, and a site's is that within a sphere whose radius is about 0.4 of its atom's shortest bond.", "A label such as Ni1 counts that element's sites, in the structure's order.", "In our tests on oxides, the gap in r²SCAN with a U missed measured ones by 0.5 eV on average, and was about as often too wide as too narrow.", "With a U, an order of the d orbitals can distort a crystal far more than it really does."], "caution": "Some of these results are doubtful; see the notes after them.", "structure": {"cell": {"a": 10.076, "b": 5.657, "c": 7.162, "beta": 118.02}, "sites": [["Ba", "2a", 0, 0, 0], ["Ni", "2c", 0, 0, 0.5], ["Ni", "4f", 0.25, 0.25, 0.5], ["Fe", "2d", 0, 0.5, 0.5], ["O", "4i", 0.2361, 0, 0.6626], ["O", "4i", 0.272, 0, 0.3433], ["O", "8j", 0.0395, 0.2377, 0.3478]], "relaxed_in": "r²SCAN+U (U = 2.4 eV on Ni and 2.5 eV on Fe)", "starting_structure": "a calculated one, made by putting other elements into a structure from the Materials Project or the Crystallography Open Database and relaxing it with the learned potential PET-OMat"}, "values": {"magnetic_order": "antiferromagnetic", "kind_of_order_is_decided_in_this_method": true, "net_moment_μB_per_formula_unit": 0.0, "site_moments_μB": {"Ni1": [0.95, -0.95], "Fe": [3.98, -3.98], "O1": [0.09, -0.09], "O3": [0.14, -0.14], "O2": [0.1, -0.1]}, "list_of_orders": [{"order": "the ground state's order (spins opposed in none of the Fe–Fe pairs at 5.78 Å and all at 7.13 Å)", "energy_meV_per_magnetic_atom": -23}, {"order": "spins opposed in all of the Fe–Fe pairs at 5.78 Å and all at 7.13 Å", "energy_meV_per_magnetic_atom": -23}, {"order": "parallel spins on Fe with Ni1 opposed", "energy_meV_per_magnetic_atom": -22}, {"order": "spins opposed in all of the Fe–Fe pairs at 5.78 Å and none at 7.13 Å", "energy_meV_per_magnetic_atom": -1.1}, {"order": "parallel spins", "energy_meV_per_magnetic_atom": 0}]}, "ground_state": {"method": "r²SCAN+U", "program": "dft", "energy_above_hull_meV_per_atom": 59}, "notes_on_the_results": {"notes": ["By their coarse meshes of k-points, the list's energies can be several meV off.", "The crystal's relaxation began in space group R-3m with 13 atoms in the primitive cell, and didn't keep that symmetry.", "Spins are opposed in all of the Fe–Ni1 pairs at 2.83 Å.", "This is the lowest state found from 22 collinear starts. The list's distances and energies, per magnetic atom, are from rougher runs with fewer k-points, on one structure close to the final one. With the two compared states relaxed and with the full k-points, this state lies 1.0 meV per magnetic atom below the state whose large Fe spins are parallel. The atoms that count as magnetic here are 1/3 of the Ni and all of the Fe.", "The starting structure's symmetry leaves electrons in a partly filled degenerate level, so strains that split it were tried too, and led to this state. Parallel spins weren't found with the same distortion, so the small difference between the two may hold more than a coupling of the spins.", "The electrons with a U may settle in several states, and this is the lowest that a search found in this cell. The orbitals with a U have less symmetry than the starting structure, and the atoms were free to follow."]}}